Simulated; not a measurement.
{"formula": "C8H9Cl2NO4", "space_group": "P-1", "property": "electric field gradients and quadrupole couplings", "method": {"name": "r²SCAN+rVV10", "program": "dft", "known_error": "In our tests on 74 crystals, 83 quadrupole couplings of various elements lay typically 10% from the measured ones, and within 25% four times in five, though small ones can be far off."}, "notes": ["The gradients are for atoms at rest. Vzz is the tensor's principal value of largest size. A coupling is the size of eQVzz/h, for the isotope's tabulated quadrupole moment Q (Stone, IAEA, INDC(NDS)-0833, 2021). A site's number counts its element's sites in the structure's order.", "Our tests had no ²H, and no ¹⁴N in a molecule. Where water or a CH₃, NH₃ or NH₄ group turns, a measured coupling is an average, and can be far smaller."], "caution": "The crystal's structure or ground state is in some doubt; see the notes after the results.", "structure": {"cell": {"a": 6.882, "b": 7.011, "c": 10.304, "alpha": 99.49, "beta": 95.47, "gamma": 89.68}, "sites": [["C", "2i", 0.0163, 0.2522, 0.0357], ["C", "2i", 0.0168, 0.2943, 0.7617], ["C", "2i", 0.1529, 0.8063, 0.0485], ["C", "2i", 0.1551, 0.7813, 0.1951], ["C", "2i", 0.174, 0.3523, 0.8496], ["C", "2i", 0.1785, 0.3351, 0.9934], ["C", "2i", 0.3901, 0.7929, 0.6387], ["C", "2i", 0.4456, 0.249, 0.4491], ["H", "2i", 0.2994, 0.6651, 0.6359], ["H", "2i", 0.2969, 0.9086, 0.6103], ["H", "2i", 0.3518, 0.1218, 0.4415], ["H", "2i", 0.366, 0.8741, 0.8454], ["H", "2i", 0.356, 0.3678, 0.4214], ["H", "2i", 0.4292, 0.4562, 0.8915], ["H", "2i", 0.4354, 0.2442, 0.1888], ["H", "2i", 0.4521, 0.0153, 0.2115], ["H", "2i", 0.495, 0.7113, 0.4482], ["O", "2i", 0.3032, 0.83, 0.2685], ["O", "2i", 0.3022, 0.8768, 0.0162], ["O", "2i", 0.3296, 0.3981, 0.0648], ["O", "2i", 0.3316, 0.4267, 0.8143], ["N", "2i", 0.4702, 0.8562, 0.7785], ["Cl", "2i", 0.0246, 0.2217, 0.1995], ["Cl", "2i", 0.0167, 0.314, 0.5975]], "relaxed_in": "r²SCAN+rVV10", "starting_structure": "a measured one from the Crystallography Open Database"}, "values": {"sites": {"C1": {"Vzz_1e21_V_per_m2": 4.22, "asymmetry": 0.09}, "C2": {"Vzz_1e21_V_per_m2": 3.51, "asymmetry": 0.22}, "C3": {"Vzz_1e21_V_per_m2": 3.46, "asymmetry": 0.31}, "C4": {"Vzz_1e21_V_per_m2": 4.16, "asymmetry": 0.12}, "C5": {"Vzz_1e21_V_per_m2": -3.27, "asymmetry": 0.43}, "C6": {"Vzz_1e21_V_per_m2": 3.09, "asymmetry": 0.56}, "C7": {"Vzz_1e21_V_per_m2": 3.82, "asymmetry": 0.14}, "C8": {"Vzz_1e21_V_per_m2": 0.97, "asymmetry": 0.42}, "H1": {"Vzz_1e21_V_per_m2": 2.69, "asymmetry": 0.06, "isotope": "2H", "quadrupole_coupling_size_MHz": 0.186, "highest_NQR_line_MHz": 0.142}, "H2": {"Vzz_1e21_V_per_m2": 2.71, "asymmetry": 0.06, "isotope": "2H", "quadrupole_coupling_size_MHz": 0.187, "highest_NQR_line_MHz": 0.143}, "H3": {"Vzz_1e21_V_per_m2": 2.76, "asymmetry": 0.03, "isotope": "2H", "quadrupole_coupling_size_MHz": 0.191, "highest_NQR_line_MHz": 0.145}, "H4": {"Vzz_1e21_V_per_m2": 2.7, "asymmetry": 0.01, "isotope": "2H", "quadrupole_coupling_size_MHz": 0.186, "highest_NQR_line_MHz": 0.14}, "H5": {"Vzz_1e21_V_per_m2": 2.77, "asymmetry": 0.03, "isotope": "2H", "quadrupole_coupling_size_MHz": 0.191, "highest_NQR_line_MHz": 0.145}, "H6": {"Vzz_1e21_V_per_m2": 3.33, "asymmetry": 0.1, "isotope": "2H", "quadrupole_coupling_size_MHz": 0.23, "highest_NQR_line_MHz": 0.178}, "H7": {"Vzz_1e21_V_per_m2": 2.81, "asymmetry": 0.03, "isotope": "2H", "quadrupole_coupling_size_MHz": 0.194, "highest_NQR_line_MHz": 0.147}, "H8": {"Vzz_1e21_V_per_m2": 2.63, "asymmetry": 0.02, "isotope": "2H", "quadrupole_coupling_size_MHz": 0.182, "highest_NQR_line_MHz": 0.137}, "H9": {"Vzz_1e21_V_per_m2": 2.77, "asymmetry": 0.02, "isotope": "2H", "quadrupole_coupling_size_MHz": 0.191, "highest_NQR_line_MHz": 0.145}, "O1": {"Vzz_1e21_V_per_m2": -16.6, "asymmetry": 0.15, "isotope": "17O", "quadrupole_coupling_size_MHz": 10.3, "highest_NQR_line_MHz": 3.07}, "O2": {"Vzz_1e21_V_per_m2": -15.0, "asymmetry": 0.16, "isotope": "17O", "quadrupole_coupling_size_MHz": 9.29, "highest_NQR_line_MHz": 2.77}, "O3": {"Vzz_1e21_V_per_m2": -14.0, "asymmetry": 0.4, "isotope": "17O", "quadrupole_coupling_size_MHz": 8.68, "highest_NQR_line_MHz": 2.53}, "O4": {"Vzz_1e21_V_per_m2": 13.5, "asymmetry": 0.39, "isotope": "17O", "quadrupole_coupling_size_MHz": 8.33, "highest_NQR_line_MHz": 2.43}, "N": {"Vzz_1e21_V_per_m2": 1.97, "asymmetry": 0.3, "isotope": "14N", "quadrupole_coupling_size_MHz": 0.973, "highest_NQR_line_MHz": 0.803}, "Cl1": {"Vzz_1e21_V_per_m2": 35.0, "asymmetry": 0.07, "Vzz_axis": "towards a neighbouring C", "isotope": "35Cl", "quadrupole_coupling_size_MHz": 69.2, "highest_NQR_line_MHz": 34.6}, "Cl2": {"Vzz_1e21_V_per_m2": 36.5, "asymmetry": 0.14, "Vzz_axis": "towards a neighbouring C", "isotope": "35Cl", "quadrupole_coupling_size_MHz": 72.2, "highest_NQR_line_MHz": 36.2}}}, "ground_state": {"method": "r²SCAN+rVV10", "program": "dft", "energy_above_hull_meV_per_atom": 258, "magnetic_order": "none"}, "notes_on_the_results": {"notes": ["By Löwdin's projections, Cl1's p orbital along the axis of Vzz holds 1.28 electrons, and the two across it 1.93 each on average; Cl2's p orbital along the axis of Vzz holds 1.26 electrons, and the two across it 1.93 each on average. These counts move charge from anions to cations, so they compare only between sites with like neighbours, and to about 0.03 electron. In our tests such counts followed large changes of a gradient, but not always those of about 10%.", "The remaining notes are on the crystal's structure and ground state.", "Its volume ends 7% smaller than in the measured structure from which it began. The calculation leaves out thermal and zero-point expansion.", "In our tests on crystals of molecules, so narrow a gap in r²SCAN+rVV10 was typically 25 to 40% narrower than HSE06's, which may itself be too narrow."]}, "run_times": {"this_property": ["r²SCAN+rVV10 single point with electric field gradients (48 atoms, 90 k-points): 30 s on 16 vCPUs (Intel Xeon).", "r²SCAN+rVV10 single point (48 atoms, 90 k-points): 88 s on 16 vCPUs (Intel Xeon).", "Together these used 31 vCPU-minutes."]}}